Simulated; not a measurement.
{"formula": "Sr3Cu4Al4", "space_group": "I-43m", "property": "orbital make-up of the electronic states", "method": {"name": "r²SCAN, with Löwdin's projections of the states", "program": "our DFT code", "known_error": "In our tests on 61 crystals, our DFT code and VASP agreed within 0.05 eV on a centre and 1 point on a share nine times in ten, but another choice of orbitals often changes a share by 10 to 60% of itself, and typically moves a centre by 0.1 eV, or by 0.3 for an early metal's d and 0.7 for a metal's p."}, "notes": ["Our DFT code projects the states on free atoms' orbitals, made orthogonal by Löwdin's method, and our own script averages over energy, so counts and shares are approximate.", "A shell's centre is the mean energy of the middle 80% of its filled states, over all its element's atoms, and its marks are the means around their 10% and 90% points. Its count includes its share of the bonds, so a formally empty shell has one too.", "Energies are from the Fermi level, and states are counted down to −12 eV, or −17 for Al 3p. A shell may have gaps between its marks, so its centre is a mean and needn't be a level. Weight in a distant band can pull a mark far out, and the centre too.", "Densities of states are of both spins, and are converged to about 5%, except beside narrow peaks and in dips. Those at the Fermi level are averaged over about 0.1 eV, so beside a steep edge they take in its tail.", "The rest of the states lies in shells that aren't named, such as most elements' outer s, or in no orbital, as between the atoms. Most metals' empty p shells aren't projected on, so their neighbours' counts and shares take in part of that weight.", "The empty d shell of Sr is projected on for the shares, and not for the counts.", "The d shell of Sr is wide enough to take in part of the neighbours' states, so its weight at the Fermi level can be too high."], "values": {"filled_shells": {"Cu 3d": {"electrons_per_atom": 9.8, "centre_eV": -3.31, "lower_mark_eV": -3.8, "upper_mark_eV": -2.9}, "Al 3p": {"electrons_per_atom": 2.9, "centre_eV": -2.55, "lower_mark_eV": -6.1, "upper_mark_eV": -0.3}}, "states_at_the_fermi_level_per_eV_per_atom": 0.97, "mean_states_per_eV_per_atom_in_ranges_from_the_fermi_level": {"−1.5 to 0 eV": 0.42, "−0.3 to 0 eV": 0.61, "0 to 0.3 eV": 0.63, "0 to 1.5 eV": 0.38}, "shares_at_the_fermi_level_percent": {"Sr 4d": 44, "Al 3p": 35, "Cu 3d": 5, "the rest": 16}, "states_at_the_fermi_level_per_eV_per_atom_of_its_element": {"Sr 4d": 1.57, "Cu 3d": 0.14, "Al 3p": 0.93}}, "structure": {"cell": {"a": 7.807}, "sites": [["Sr", "6b", 0, 0.5, 0.5], ["Cu", "8c", 0.1875, 0.1875, 0.1875], ["Al", "8c", 0.3701, 0.3701, 0.3701]], "relaxed_in": "r²SCAN", "starting_structure": "a calculated one from the Alexandria database"}, "ground_state": {"method": "r²SCAN", "program": "our DFT code", "energy_above_hull_meV_per_atom": 78, "magnetic_order": "none"}, "notes_on_the_results": {"notes": ["Within 1.5 eV of the Fermi level the density of states, per eV and atom and averaged over about 0.1 eV, is highest (0.97) at the Fermi level. It stays above half of that from −0.18 to +0.18 eV. Within 1.5 eV of the Fermi level it is lowest (0.11) at −0.35 eV."]}, "run_times": {"this_property": ["Our DFT code, r²SCAN single point with density of states, 2 runs (11 atoms, 7×7×7 k-mesh, 12×12×12 k-mesh for the density of states): 24 to 28 s each on 16 vCPUs.", "Of these, the runs added for the analysis of the shells (methods run: r²SCAN) used 6.4 vCPU-minutes.", "Of these, the runs added for the analysis of the Fermi level (methods run: r²SCAN) used 7.5 vCPU-minutes.", "A calculation may also rest on runs that weren't added for it."]}}